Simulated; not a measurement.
{"series": "On α-AlF₃(01-12) at its fivefold site, one Al atom takes 2 of an anionic ligand in exchange for the surface's halide", "what_changes": "the ligand", "about": "These values are gathered from the members' own records, and the series may have further members that aren't given here. A pair of members is compared in the methods that have both. The methods disagree on it if two put it in opposite orders, each by more than any stated margin, and it's otherwise too close to tell if one is within that margin. Signs are counted likewise. A percentage is null where the mean size is within the margin. Agreement between methods doesn't show that they're right.", "quantities": [{"quantity": "the energy to take up the last ligand from its acid, in eV", "methods_and_checks": ["A model of a step in thermal atomic layer etching. Materials and reagents are varied systematically, so this pair needn't be a known or workable etch. Each value is the energy of its equation's right side less the left, so a large positive one is a very unfavourable step. What isn't in square brackets is a gas. Each gas is the one written molecule, though some would condense or form dimers, as those of Al and Ga do strongly. Plane-wave PAW DFT, with no zero-point terms. Learned potentials proposed the structures, r²SCAN+rVV10 converged them, and any other method is a single point on those. RPBE has no dispersion term, so can put a state that dispersion binds, as it does a large adsorbed molecule, far too high. This sort missed our check against the temperatures at which chlorosilanes and TiCl₄ begin to etch fluoride powders, which tests only an order. Over 17 cases, the energy of an atom's whole removal from one flat face in r²SCAN+rVV10 put 28 of 38 like pairs (74%) in the measured order, where the mark was 75% and chance gives 50%. Those cases rest on seven slabs, and no other ligand or sort of surface was tested. With two or more ligands on the atom, one search alone can miss a far lower form. "], "members": [{"member": "Br", "note": "[Al with 1 Br] + HBr → [Al with 2 Br] + HF. With 1 Br, 1 of the surface's own F has gone to a new site, and that state's energy includes this, on which the methods can differ much. By a learned potential, the surface with 2 Br on its Al atom and 2 F fewer is metastable by about 1.0 eV.", "r²SCAN+rVV10": 0.57, "HSE06-D3(BJ)": 0.46, "rev-vdW-DF2": 0.61, "RPBE": 0.91, "ωB97M-V": 0.53}, {"member": "CF₃COO", "note": "[Al with 1 CF₃COO] + CF₃COOH → [Al with 2 CF₃COO] + HF. By a learned potential, the surface with 2 CF₃COO on its Al atom and 2 F fewer is metastable by about 1.4 eV.", "r²SCAN+rVV10": 0.22, "HSE06-D3(BJ)": 0.52, "rev-vdW-DF2": 0.38, "RPBE": 1.37, "ωB97M-V": 0.19}, {"member": "CH₃", "note": "[Al with 1 CH₃] + CH₄ → [Al with 2 CH₃] + HF. With 2 CH₃, a form with a ligand on a neighbouring atom may lie lower. With 2 CH₃, a ligand is mainly bonded to a neighbouring Al atom. By a learned potential, the surface with 1 CH₃ on its Al atom and 1 F fewer is metastable by about 0.7 eV.", "r²SCAN+rVV10": 3.27, "HSE06-D3(BJ)": 3.01, "rev-vdW-DF2": 3.02, "RPBE": 2.93, "ωB97M-V": 3.15}, {"member": "CH₃COO", "note": "[Al with 1 CH₃COO] + CH₃COOH → [Al with 2 CH₃COO] + HF. By a learned potential, the surface with 2 CH₃COO on its Al atom and 2 F fewer is metastable by about 1.1 eV.", "r²SCAN+rVV10": -0.06, "HSE06-D3(BJ)": 0.12, "rev-vdW-DF2": 0.04, "RPBE": 0.92, "ωB97M-V": -0.13}, {"member": "Cl", "note": "[Al with 1 Cl] + HCl → [Al with 2 Cl] + HF. By a learned potential, the surface with 1 Cl on its Al atom and 1 F fewer is metastable by about 0.7 eV.", "r²SCAN+rVV10": 0.52, "HSE06-D3(BJ)": 0.44, "rev-vdW-DF2": 0.54, "RPBE": 0.74, "ωB97M-V": 0.47}, {"member": "C₂H₅", "note": "No reliable value was found."}, {"member": "H", "note": "[Al with 1 H] + H₂ → [Al with 2 H] + HF. With 2 H, a form with a ligand on a neighbouring atom may lie lower. With 2 H, 1 H lies under the surface, and no way there was calculated. So that state's energy isn't that of binding on top. By a learned potential, the surface with 1 H on its Al atom and 1 F fewer is metastable by about 0.5 eV.", "r²SCAN+rVV10": 2.35, "HSE06-D3(BJ)": 2.06, "rev-vdW-DF2": 2.14, "RPBE": 1.87, "ωB97M-V": 2.25}, {"member": "HCOO", "note": "[Al with 1 HCOO] + HCOOH → [Al with 2 HCOO] + HF. By a learned potential, the surface with 2 HCOO on its Al atom and 2 F fewer is metastable by about 1.2 eV.", "r²SCAN+rVV10": 0.1, "HSE06-D3(BJ)": 0.26, "rev-vdW-DF2": 0.2, "RPBE": 0.88, "ωB97M-V": 0.04}, {"member": "I", "note": "No reliable value was found."}, {"member": "Me₂amd", "note": "[Al with 1 Me₂amd] + H(Me₂amd) → [Al with 2 Me₂amd] + HF. Me₂amd is N,N'-dimethylacetamidinate. By a learned potential, the surface with 2 Me₂amd on its Al atom and 2 F fewer is metastable by about 2.5 eV.", "r²SCAN+rVV10": 1.76, "HSE06-D3(BJ)": 1.91, "rev-vdW-DF2": 1.8, "ωB97M-V": 1.6}, {"member": "NH₂", "note": "[Al with 1 NH₂] + NH₃ → [Al with 2 NH₂] + HF.", "r²SCAN+rVV10": 0.99, "HSE06-D3(BJ)": 0.95, "rev-vdW-DF2": 0.91, "RPBE": 1.13, "ωB97M-V": 0.92}, {"member": "NMe₂", "note": "[Al with 1 NMe₂] + HNMe₂ → [Al with 2 NMe₂] + HF. NMe₂ is dimethylamide. By a learned potential, the surface with 2 NMe₂ on its Al atom and 2 F fewer is metastable by about 2.0 eV.", "r²SCAN+rVV10": 1.61, "HSE06-D3(BJ)": 1.6, "rev-vdW-DF2": 1.58, "ωB97M-V": 1.52}, {"member": "OH", "note": "[Al with 1 OH] + H₂O → [Al with 2 OH] + HF.", "r²SCAN+rVV10": 0.23, "rev-vdW-DF2": 0.2, "RPBE": 0.32, "ωB97M-V": 0.19}, {"member": "OiPr", "note": "[Al with 1 OiPr] + iPrOH → [Al with 2 OiPr] + HF. With 2 OiPr, 1 of the surface's own F has gone to a new site, and that state's energy includes this, on which the methods can differ much. OiPr is isopropoxide. By a learned potential, the surface with 2 OiPr on its Al atom and 2 F fewer is metastable by about 0.8 eV.", "r²SCAN+rVV10": 1.02, "HSE06-D3(BJ)": 1.0, "rev-vdW-DF2": 0.92, "RPBE": 1.5, "ωB97M-V": 0.91}, {"member": "SCH₃", "note": "[Al with 1 SCH₃] + CH₃SH → [Al with 2 SCH₃] + HF. By a learned potential, the surface with 2 SCH₃ on its Al atom and 2 F fewer is metastable by about 0.3 eV.", "r²SCAN+rVV10": 1.14, "HSE06-D3(BJ)": 0.95, "rev-vdW-DF2": 1.11, "RPBE": 1.59, "ωB97M-V": 1.11}, {"member": "acac", "note": "[Al with 1 acac] + Hacac → [Al with 2 acac] + HF. acac is acetylacetonate. By a learned potential, the surface with 2 acac on its Al atom and 2 F fewer is metastable by about 1.4 eV.", "r²SCAN+rVV10": 0.24, "HSE06-D3(BJ)": 0.41, "rev-vdW-DF2": 0.44, "RPBE": 1.91, "ωB97M-V": 0.08}, {"member": "acnac", "note": "[Al with 1 acnac] + Hacnac → [Al with 2 acnac] + HF. acnac is 4-iminopent-2-en-2-olate. By a learned potential, the surface with 2 acnac on its Al atom and 2 F fewer is metastable by about 1.3 eV.", "r²SCAN+rVV10": 0.44, "HSE06-D3(BJ)": 0.52, "rev-vdW-DF2": 0.51, "RPBE": 1.84, "ωB97M-V": 0.28}, {"member": "dmae", "note": "[Al with 1 dmae] + Hdmae → [Al with 2 dmae] + HF. With 1 dmae, 1 of the surface's own F has gone to a new site, and that state's energy includes this, on which the methods can differ much. With 2 dmae, 1 of the surface's own F has gone to a new site, and that state's energy includes this, on which the methods can differ much. dmae is 2-dimethylaminoethoxide.", "r²SCAN+rVV10": -0.32, "rev-vdW-DF2": -0.15, "RPBE": 1.26, "ωB97M-V": -0.39}, {"member": "hfac", "note": "[Al with 1 hfac] + Hhfac → [Al with 2 hfac] + HF. hfac is hexafluoroacetylacetonate. By a learned potential, the surface with 2 hfac on its Al atom and 2 F fewer is metastable by about 2.0 eV.", "r²SCAN+rVV10": 0.89, "HSE06-D3(BJ)": 1.32, "rev-vdW-DF2": 1.22, "RPBE": 3.0, "ωB97M-V": 0.84}, {"member": "tfac", "note": "[Al with 1 tfac] + Htfac → [Al with 2 tfac] + HF. tfac is trifluoroacetylacetonate. By a learned potential, the surface with 2 tfac on its Al atom and 2 F fewer is metastable by about 1.9 eV.", "r²SCAN+rVV10": 0.74, "HSE06-D3(BJ)": 0.85, "rev-vdW-DF2": 0.87, "RPBE": 2.11, "ωB97M-V": 0.59}]}, {"quantity": "the energy for the atom to leave with its ligands, in eV", "methods_and_checks": ["A model of a step in thermal atomic layer etching. Materials and reagents are varied systematically, so this pair needn't be a known or workable etch. Each value is the energy of its equation's right side less the left, so a large positive one is a very unfavourable step. What isn't in square brackets is a gas. Each gas is the one written molecule, though some would condense or form dimers, as those of Al and Ga do strongly. Plane-wave PAW DFT, with no zero-point terms. Learned potentials proposed the structures, r²SCAN+rVV10 converged them, and any other method is a single point on those. RPBE has no dispersion term, so can put a state that dispersion binds, as it does a large adsorbed molecule, far too high. This sort missed our check against the temperatures at which chlorosilanes and TiCl₄ begin to etch fluoride powders, which tests only an order. Over 17 cases, the energy of an atom's whole removal from one flat face in r²SCAN+rVV10 put 28 of 38 like pairs (74%) in the measured order, where the mark was 75% and chance gives 50%. Those cases rest on seven slabs, and no other ligand or sort of surface was tested. With two or more ligands on the atom, one search alone can miss a far lower form. "], "members": [{"member": "Br", "note": "[Al with 2 Br] → [vacancy] + AlFBr₂. By a learned potential, the surface with 2 Br on its Al atom and 2 F fewer is metastable by about 1.0 eV. In r²SCAN+rVV10 the vacancy can heal by 0.7 eV.", "r²SCAN+rVV10": 4.51, "HSE06-D3(BJ)": 4.08, "rev-vdW-DF2": 3.62, "RPBE": 1.48, "ωB97M-V": 4.38}, {"member": "CF₃COO", "note": "[Al with 2 CF₃COO] → [vacancy] + AlF(CF₃COO)₂. By a learned potential, the surface with 2 CF₃COO on its Al atom and 2 F fewer is metastable by about 1.4 eV. In r²SCAN+rVV10 the vacancy can heal by 0.7 eV.", "r²SCAN+rVV10": 6.45, "HSE06-D3(BJ)": 5.64, "rev-vdW-DF2": 5.33, "RPBE": 2.45, "ωB97M-V": 6.3}, {"member": "CH₃", "note": "[Al with 2 CH₃] → [vacancy] + AlF(CH₃)₂. With 2 CH₃, a form with a ligand on a neighbouring atom may lie lower. With 2 CH₃, a ligand is mainly bonded to a neighbouring Al atom. In r²SCAN+rVV10 the vacancy can heal by 0.7 eV.", "r²SCAN+rVV10": 3.33, "HSE06-D3(BJ)": 3.0, "rev-vdW-DF2": 2.63, "RPBE": 1.02, "ωB97M-V": 3.19}, {"member": "CH₃COO", "note": "[Al with 2 CH₃COO] → [vacancy] + AlF(CH₃COO)₂. By a learned potential, the surface with 2 CH₃COO on its Al atom and 2 F fewer is metastable by about 1.1 eV. In r²SCAN+rVV10 the vacancy can heal by 0.7 eV.", "r²SCAN+rVV10": 6.57, "HSE06-D3(BJ)": 5.88, "rev-vdW-DF2": 5.54, "RPBE": 2.81, "ωB97M-V": 6.45}, {"member": "Cl", "note": "[Al with 2 Cl] → [vacancy] + AlFCl₂. By a learned potential, the surface with 2 Cl on its Al atom and 2 F fewer is metastable by about 0.3 eV. In r²SCAN+rVV10 the vacancy can heal by 0.7 eV.", "r²SCAN+rVV10": 4.61, "HSE06-D3(BJ)": 4.2, "rev-vdW-DF2": 3.73, "RPBE": 1.74, "ωB97M-V": 4.46}, {"member": "C₂H₅", "note": "No reliable value was found."}, {"member": "H", "note": "[Al with 2 H] → [vacancy] + AlH₂F. With 2 H, a form with a ligand on a neighbouring atom may lie lower. With 2 H, 1 H lies under the surface, and no way there was calculated. So that state's energy isn't that of binding on top. In r²SCAN+rVV10 the vacancy can heal by 0.7 eV.", "r²SCAN+rVV10": 4.42, "HSE06-D3(BJ)": 4.18, "rev-vdW-DF2": 3.76, "RPBE": 2.61, "ωB97M-V": 4.19}, {"member": "HCOO", "note": "[Al with 2 HCOO] → [vacancy] + AlF(HCOO)₂. By a learned potential, the surface with 2 HCOO on its Al atom and 2 F fewer is metastable by about 1.2 eV. In r²SCAN+rVV10 the vacancy can heal by 0.7 eV.", "r²SCAN+rVV10": 6.48, "HSE06-D3(BJ)": 5.81, "rev-vdW-DF2": 5.45, "RPBE": 2.94, "ωB97M-V": 6.34}, {"member": "I", "note": "No reliable value was found."}, {"member": "Me₂amd", "note": "[Al with 2 Me₂amd] → [vacancy] + AlF(Me₂amd)₂. By a learned potential, the surface with 2 Me₂amd on its Al atom and 2 F fewer is metastable by about 2.5 eV. In r²SCAN+rVV10 the vacancy can heal by 0.7 eV.", "r²SCAN+rVV10": 5.12, "HSE06-D3(BJ)": 4.34, "rev-vdW-DF2": 4.05, "ωB97M-V": 5.12}, {"member": "NH₂", "note": "[Al with 2 NH₂] → [vacancy] + AlF(NH₂)₂. In r²SCAN+rVV10 the vacancy can heal by 0.7 eV.", "r²SCAN+rVV10": 6.1, "HSE06-D3(BJ)": 5.67, "rev-vdW-DF2": 5.26, "RPBE": 3.38, "ωB97M-V": 5.91}, {"member": "NMe₂", "note": "[Al with 2 NMe₂] → [vacancy] + AlF(NMe₂)₂. By a learned potential, the surface with 2 NMe₂ on its Al atom and 2 F fewer is metastable by about 2.0 eV. In r²SCAN+rVV10 the vacancy can heal by 0.7 eV.", "r²SCAN+rVV10": 4.88, "HSE06-D3(BJ)": 4.29, "rev-vdW-DF2": 3.92, "ωB97M-V": 4.77}, {"member": "OH", "note": "[Al with 2 OH] → [vacancy] + AlF(OH)₂. In r²SCAN+rVV10 the vacancy can heal by 0.7 eV.", "r²SCAN+rVV10": 6.32, "HSE06-D3(BJ)": 5.88, "rev-vdW-DF2": 5.43, "RPBE": 3.69, "ωB97M-V": 6.12}, {"member": "OiPr", "note": "[Al with 2 OiPr] → [vacancy] + AlF(OiPr)₂. With 2 OiPr, 1 of the surface's own F has gone to a new site, and that state's energy includes this, on which the methods can differ much. By a learned potential, the surface with 2 OiPr on its Al atom and 2 F fewer is metastable by about 0.8 eV. In r²SCAN+rVV10 the vacancy can heal by 0.7 eV.", "r²SCAN+rVV10": 5.72, "HSE06-D3(BJ)": 5.17, "rev-vdW-DF2": 4.8, "RPBE": 2.1, "ωB97M-V": 5.62}, {"member": "SCH₃", "note": "[Al with 2 SCH₃] → [vacancy] + AlF(SCH₃)₂. By a learned potential, the surface with 2 SCH₃ on its Al atom and 2 F fewer is metastable by about 0.3 eV. In r²SCAN+rVV10 the vacancy can heal by 0.7 eV.", "r²SCAN+rVV10": 5.31, "HSE06-D3(BJ)": 4.97, "rev-vdW-DF2": 4.44, "RPBE": 2.03, "ωB97M-V": 5.17}, {"member": "acac", "note": "[Al with 2 acac] → [vacancy] + AlF(acac)₂. By a learned potential, the surface with 2 acac on its Al atom and 2 F fewer is metastable by about 1.4 eV. In r²SCAN+rVV10 the vacancy can heal by 0.7 eV.", "r²SCAN+rVV10": 5.58, "HSE06-D3(BJ)": 4.92, "rev-vdW-DF2": 4.48, "RPBE": 1.01, "ωB97M-V": 5.52}, {"member": "acnac", "note": "[Al with 2 acnac] → [vacancy] + AlF(acnac)₂. By a learned potential, the surface with 2 acnac on its Al atom and 2 F fewer is metastable by about 1.3 eV. In r²SCAN+rVV10 the vacancy can heal by 0.7 eV.", "r²SCAN+rVV10": 5.42, "HSE06-D3(BJ)": 4.81, "rev-vdW-DF2": 4.42, "RPBE": 0.91, "ωB97M-V": 5.42}, {"member": "dmae", "note": "[Al with 2 dmae] → [vacancy] + AlF(dmae)₂. With 2 dmae, 1 of the surface's own F has gone to a new site, and that state's energy includes this, on which the methods can differ much. In r²SCAN+rVV10 the vacancy can heal by 0.7 eV.", "r²SCAN+rVV10": 6.2, "HSE06-D3(BJ)": 5.61, "rev-vdW-DF2": 5.16, "RPBE": 1.72, "ωB97M-V": 6.12}, {"member": "hfac", "note": "[Al with 2 hfac] → [vacancy] + AlF(hfac)₂. By a learned potential, the surface with 2 hfac on its Al atom and 2 F fewer is metastable by about 2.0 eV. In r²SCAN+rVV10 the vacancy can heal by 0.7 eV.", "r²SCAN+rVV10": 4.99, "HSE06-D3(BJ)": 3.81, "rev-vdW-DF2": 3.57, "RPBE": -0.64, "ωB97M-V": 4.75}, {"member": "tfac", "note": "[Al with 2 tfac] → [vacancy] + AlF(tfac)₂. By a learned potential, the surface with 2 tfac on its Al atom and 2 F fewer is metastable by about 1.9 eV. In r²SCAN+rVV10 the vacancy can heal by 0.7 eV.", "r²SCAN+rVV10": 5.36, "HSE06-D3(BJ)": 4.54, "rev-vdW-DF2": 4.18, "RPBE": 0.54, "ωB97M-V": 5.2}]}, {"quantity": "the energy of the whole removal from this site, in eV", "methods_and_checks": ["A model of a step in thermal atomic layer etching. Materials and reagents are varied systematically, so this pair needn't be a known or workable etch. Each value is the energy of its equation's right side less the left, so a large positive one is a very unfavourable step. What isn't in square brackets is a gas. Each gas is the one written molecule, though some would condense or form dimers, as those of Al and Ga do strongly. Plane-wave PAW DFT, with no zero-point terms. Learned potentials proposed the structures, r²SCAN+rVV10 converged them, and any other method is a single point on those. RPBE has no dispersion term, so can put a state that dispersion binds, as it does a large adsorbed molecule, far too high. This sort missed our check against the temperatures at which chlorosilanes and TiCl₄ begin to etch fluoride powders, which tests only an order. Over 17 cases, the energy of an atom's whole removal from one flat face in r²SCAN+rVV10 put 28 of 38 like pairs (74%) in the measured order, where the mark was 75% and chance gives 50%. Those cases rest on seven slabs, and no other ligand or sort of surface was tested. With two or more ligands on the atom, one search alone can miss a far lower form. "], "members": [{"member": "Br", "note": "[surface] + 2 HBr → [vacancy] + AlFBr₂ + 2 HF. In r²SCAN+rVV10 the vacancy can heal by 0.7 eV.", "r²SCAN+rVV10": 6.13, "HSE06-D3(BJ)": 5.5, "rev-vdW-DF2": 5.25, "RPBE": 3.63, "ωB97M-V": 5.9}, {"member": "CF₃COO", "note": "[surface] + 2 CF₃COOH → [vacancy] + AlF(CF₃COO)₂ + 2 HF. In r²SCAN+rVV10 the vacancy can heal by 0.7 eV.", "r²SCAN+rVV10": 5.61, "HSE06-D3(BJ)": 5.16, "rev-vdW-DF2": 4.8, "RPBE": 3.46, "ωB97M-V": 5.41}, {"member": "CH₃", "note": "[surface] + 2 CH₄ → [vacancy] + AlF(CH₃)₂ + 2 HF. In r²SCAN+rVV10 the vacancy can heal by 0.7 eV.", "r²SCAN+rVV10": 9.5, "HSE06-D3(BJ)": 8.77, "rev-vdW-DF2": 8.39, "RPBE": 6.78, "ωB97M-V": 9.13}, {"member": "CH₃COO", "note": "[surface] + 2 CH₃COOH → [vacancy] + AlF(CH₃COO)₂ + 2 HF. In r²SCAN+rVV10 the vacancy can heal by 0.7 eV.", "r²SCAN+rVV10": 5.25, "HSE06-D3(BJ)": 4.79, "rev-vdW-DF2": 4.46, "RPBE": 3.15, "ωB97M-V": 5.04}, {"member": "Cl", "note": "[surface] + 2 HCl → [vacancy] + AlFCl₂ + 2 HF. In r²SCAN+rVV10 the vacancy can heal by 0.7 eV.", "r²SCAN+rVV10": 6.13, "HSE06-D3(BJ)": 5.54, "rev-vdW-DF2": 5.24, "RPBE": 3.64, "ωB97M-V": 5.89}, {"member": "C₂H₅", "note": "[surface] + 2 C₂H₆ → [vacancy] + AlF(C₂H₅)₂ + 2 HF. In r²SCAN+rVV10 the vacancy can heal by 0.7 eV.", "r²SCAN+rVV10": 9.7, "HSE06-D3(BJ)": 8.98, "rev-vdW-DF2": 8.57, "RPBE": 7.03, "ωB97M-V": 9.34}, {"member": "H", "note": "[surface] + 2 H₂ → [vacancy] + AlH₂F + 2 HF. In r²SCAN+rVV10 the vacancy can heal by 0.7 eV.", "r²SCAN+rVV10": 9.16, "HSE06-D3(BJ)": 8.34, "rev-vdW-DF2": 8.04, "RPBE": 6.32, "ωB97M-V": 8.72}, {"member": "HCOO", "note": "[surface] + 2 HCOOH → [vacancy] + AlF(HCOO)₂ + 2 HF. In r²SCAN+rVV10 the vacancy can heal by 0.7 eV.", "r²SCAN+rVV10": 5.46, "HSE06-D3(BJ)": 5.01, "rev-vdW-DF2": 4.68, "RPBE": 3.35, "ωB97M-V": 5.25}, {"member": "I", "note": "[surface] + 2 HI → [vacancy] + AlFI₂ + 2 HF. In r²SCAN+rVV10 the vacancy can heal by 0.7 eV. Its own record lists a doubt.", "r²SCAN+rVV10": 6.34, "HSE06-D3(BJ)": 5.64, "rev-vdW-DF2": 5.45, "RPBE": 3.79, "ωB97M-V": 6.11}, {"member": "Me₂amd", "note": "[surface] + 2 H(Me₂amd) → [vacancy] + AlF(Me₂amd)₂ + 2 HF. In r²SCAN+rVV10 the vacancy can heal by 0.7 eV.", "r²SCAN+rVV10": 5.89, "HSE06-D3(BJ)": 5.3, "rev-vdW-DF2": 5.0, "RPBE": 3.77, "ωB97M-V": 5.68}, {"member": "NH₂", "note": "[surface] + 2 NH₃ → [vacancy] + AlF(NH₂)₂ + 2 HF. In r²SCAN+rVV10 the vacancy can heal by 0.7 eV.", "r²SCAN+rVV10": 7.59, "HSE06-D3(BJ)": 6.99, "rev-vdW-DF2": 6.58, "RPBE": 5.1, "ωB97M-V": 7.27}, {"member": "NMe₂", "note": "[surface] + 2 HNMe₂ → [vacancy] + AlF(NMe₂)₂ + 2 HF. In r²SCAN+rVV10 the vacancy can heal by 0.7 eV.", "r²SCAN+rVV10": 7.71, "HSE06-D3(BJ)": 7.11, "rev-vdW-DF2": 6.67, "RPBE": 5.34, "ωB97M-V": 7.42}, {"member": "OH", "note": "[surface] + 2 H₂O → [vacancy] + AlF(OH)₂ + 2 HF. In r²SCAN+rVV10 the vacancy can heal by 0.7 eV.", "r²SCAN+rVV10": 6.63, "HSE06-D3(BJ)": 6.12, "rev-vdW-DF2": 5.67, "RPBE": 4.19, "ωB97M-V": 6.37}, {"member": "OiPr", "note": "[surface] + 2 iPrOH → [vacancy] + AlF(OiPr)₂ + 2 HF. In r²SCAN+rVV10 the vacancy can heal by 0.7 eV.", "r²SCAN+rVV10": 6.65, "HSE06-D3(BJ)": 6.12, "rev-vdW-DF2": 5.68, "RPBE": 4.37, "ωB97M-V": 6.37}, {"member": "SCH₃", "note": "[surface] + 2 CH₃SH → [vacancy] + AlF(SCH₃)₂ + 2 HF. In r²SCAN+rVV10 the vacancy can heal by 0.7 eV.", "r²SCAN+rVV10": 7.18, "HSE06-D3(BJ)": 6.53, "rev-vdW-DF2": 6.21, "RPBE": 4.68, "ωB97M-V": 6.98}, {"member": "acac", "note": "[surface] + 2 Hacac → [vacancy] + AlF(acac)₂ + 2 HF. In r²SCAN+rVV10 the vacancy can heal by 0.7 eV.", "r²SCAN+rVV10": 4.58, "HSE06-D3(BJ)": 4.13, "rev-vdW-DF2": 3.89, "RPBE": 2.72, "ωB97M-V": 4.28}, {"member": "acnac", "note": "[surface] + 2 Hacnac → [vacancy] + AlF(acnac)₂ + 2 HF. In r²SCAN+rVV10 the vacancy can heal by 0.7 eV.", "r²SCAN+rVV10": 4.79, "HSE06-D3(BJ)": 4.33, "rev-vdW-DF2": 4.07, "RPBE": 2.93, "ωB97M-V": 4.57}, {"member": "dmae", "note": "[surface] + 2 Hdmae → [vacancy] + AlF(dmae)₂ + 2 HF. In r²SCAN+rVV10 the vacancy can heal by 0.7 eV.", "r²SCAN+rVV10": 4.61, "HSE06-D3(BJ)": 4.24, "rev-vdW-DF2": 3.89, "RPBE": 3.08, "ωB97M-V": 4.37}, {"member": "hfac", "note": "[surface] + 2 Hhfac → [vacancy] + AlF(hfac)₂ + 2 HF. In r²SCAN+rVV10 the vacancy can heal by 0.7 eV.", "r²SCAN+rVV10": 4.62, "HSE06-D3(BJ)": 4.19, "rev-vdW-DF2": 3.93, "RPBE": 2.77, "ωB97M-V": 4.38}, {"member": "tfac", "note": "[surface] + 2 Htfac → [vacancy] + AlF(tfac)₂ + 2 HF. In r²SCAN+rVV10 the vacancy can heal by 0.7 eV.", "r²SCAN+rVV10": 4.63, "HSE06-D3(BJ)": 4.17, "rev-vdW-DF2": 3.94, "RPBE": 2.79, "ωB97M-V": 4.31}], "agreement": {"margin": 0.03, "all methods but RPBE": {"on_each_member's_sign": {"agree": 20, "disagree": 0}, "on_each_pair's_order": {"agree": 183, "disagree": 2, "too_close_to_tell": 5}}, "all methods": {"on_each_member's_sign": {"agree": 20, "disagree": 0}, "on_each_pair's_order": {"agree": 179, "disagree": 5, "too_close_to_tell": 6}}, "HSE06-D3(BJ) against r²SCAN+rVV10": {"on_each_member's_sign": {"agree": 20, "disagree": 0}, "on_each_pair's_order": {"agree": 184, "disagree": 0, "too_close_to_tell": 6}, "mean_difference": -0.56, "mean_absolute_difference_as_percent_of_the_mean_size": 8.7, "mean_absolute_difference_in_changes_between_members_as_percent_of_their_mean_size": 7.6}, "rev-vdW-DF2 against r²SCAN+rVV10": {"on_each_member's_sign": {"agree": 20, "disagree": 0}, "on_each_pair's_order": {"agree": 184, "disagree": 0, "too_close_to_tell": 6}, "mean_difference": -0.887, "mean_absolute_difference_as_percent_of_the_mean_size": 13.8, "mean_absolute_difference_in_changes_between_members_as_percent_of_their_mean_size": 9.4}, "ωB97M-V against r²SCAN+rVV10": {"on_each_member's_sign": {"agree": 20, "disagree": 0}, "on_each_pair's_order": {"agree": 183, "disagree": 0, "too_close_to_tell": 7}, "mean_difference": -0.268, "mean_absolute_difference_as_percent_of_the_mean_size": 4.2, "mean_absolute_difference_in_changes_between_members_as_percent_of_their_mean_size": 3.9}, "RPBE against r²SCAN+rVV10": {"on_each_member's_sign": {"agree": 20, "disagree": 0}, "on_each_pair's_order": {"agree": 180, "disagree": 3, "too_close_to_tell": 7}, "mean_difference": -2.26, "mean_absolute_difference_as_percent_of_the_mean_size": 35.3, "mean_absolute_difference_in_changes_between_members_as_percent_of_their_mean_size": 22.0}}}, {"quantity": "the energy of the whole removal from the bulk crystal, in eV", "methods_and_checks": ["A model of a step in thermal atomic layer etching. Materials and reagents are varied systematically, so this pair needn't be a known or workable etch. Each value is the energy of its equation's right side less the left, so a large positive one is a very unfavourable step. What isn't in square brackets is a gas. Each gas is the one written molecule, though some would condense or form dimers, as those of Al and Ga do strongly. Plane-wave PAW DFT, with no zero-point terms. Learned potentials proposed the structures, r²SCAN+rVV10 converged them, and any other method is a single point on those. RPBE has no dispersion term, so can put a state that dispersion binds, as it does a large adsorbed molecule, far too high. This sort missed our check against the temperatures at which chlorosilanes and TiCl₄ begin to etch fluoride powders, which tests only an order. Over 17 cases, the energy of an atom's whole removal from one flat face in r²SCAN+rVV10 put 28 of 38 like pairs (74%) in the measured order, where the mark was 75% and chance gives 50%. Those cases rest on seven slabs, and no other ligand or sort of surface was tested. With two or more ligands on the atom, one search alone can miss a far lower form. "], "members": [{"member": "Br", "note": "[Al's share of the crystal] + 2 HBr → AlFBr₂ + 2 HF.", "r²SCAN+rVV10": 3.87, "HSE06-D3(BJ)": 3.41, "rev-vdW-DF2": 3.32, "RPBE": 2.2, "ωB97M-V": 3.69}, {"member": "CF₃COO", "note": "[Al's share of the crystal] + 2 CF₃COOH → AlF(CF₃COO)₂ + 2 HF.", "r²SCAN+rVV10": 3.34, "HSE06-D3(BJ)": 3.06, "rev-vdW-DF2": 2.88, "RPBE": 2.04, "ωB97M-V": 3.2}, {"member": "CH₃", "note": "[Al's share of the crystal] + 2 CH₄ → AlF(CH₃)₂ + 2 HF.", "r²SCAN+rVV10": 7.23, "HSE06-D3(BJ)": 6.67, "rev-vdW-DF2": 6.46, "RPBE": 5.36, "ωB97M-V": 6.92}, {"member": "CH₃COO", "note": "[Al's share of the crystal] + 2 CH₃COOH → AlF(CH₃COO)₂ + 2 HF.", "r²SCAN+rVV10": 2.98, "HSE06-D3(BJ)": 2.7, "rev-vdW-DF2": 2.54, "RPBE": 1.73, "ωB97M-V": 2.83}, {"member": "Cl", "note": "[Al's share of the crystal] + 2 HCl → AlFCl₂ + 2 HF.", "r²SCAN+rVV10": 3.87, "HSE06-D3(BJ)": 3.45, "rev-vdW-DF2": 3.31, "RPBE": 2.21, "ωB97M-V": 3.68}, {"member": "C₂H₅", "note": "[Al's share of the crystal] + 2 C₂H₆ → AlF(C₂H₅)₂ + 2 HF.", "r²SCAN+rVV10": 7.44, "HSE06-D3(BJ)": 6.88, "rev-vdW-DF2": 6.64, "RPBE": 5.61, "ωB97M-V": 7.13}, {"member": "H", "note": "[Al's share of the crystal] + 2 H₂ → AlH₂F + 2 HF.", "r²SCAN+rVV10": 6.9, "HSE06-D3(BJ)": 6.25, "rev-vdW-DF2": 6.12, "RPBE": 4.9, "ωB97M-V": 6.51}, {"member": "HCOO", "note": "[Al's share of the crystal] + 2 HCOOH → AlF(HCOO)₂ + 2 HF.", "r²SCAN+rVV10": 3.2, "HSE06-D3(BJ)": 2.92, "rev-vdW-DF2": 2.75, "RPBE": 1.92, "ωB97M-V": 3.04}, {"member": "I", "note": "[Al's share of the crystal] + 2 HI → AlFI₂ + 2 HF. Its own record lists a doubt.", "r²SCAN+rVV10": 4.07, "HSE06-D3(BJ)": 3.54, "rev-vdW-DF2": 3.52, "RPBE": 2.37, "ωB97M-V": 3.91}, {"member": "Me₂amd", "note": "[Al's share of the crystal] + 2 H(Me₂amd) → AlF(Me₂amd)₂ + 2 HF.", "r²SCAN+rVV10": 3.63, "HSE06-D3(BJ)": 3.2, "rev-vdW-DF2": 3.08, "RPBE": 2.34, "ωB97M-V": 3.47}, {"member": "NH₂", "note": "[Al's share of the crystal] + 2 NH₃ → AlF(NH₂)₂ + 2 HF.", "r²SCAN+rVV10": 5.32, "HSE06-D3(BJ)": 4.9, "rev-vdW-DF2": 4.66, "RPBE": 3.68, "ωB97M-V": 5.07}, {"member": "NMe₂", "note": "[Al's share of the crystal] + 2 HNMe₂ → AlF(NMe₂)₂ + 2 HF.", "r²SCAN+rVV10": 5.44, "HSE06-D3(BJ)": 5.02, "rev-vdW-DF2": 4.74, "RPBE": 3.92, "ωB97M-V": 5.21}, {"member": "OH", "note": "[Al's share of the crystal] + 2 H₂O → AlF(OH)₂ + 2 HF.", "r²SCAN+rVV10": 4.37, "HSE06-D3(BJ)": 4.03, "rev-vdW-DF2": 3.74, "RPBE": 2.76, "ωB97M-V": 4.16}, {"member": "OiPr", "note": "[Al's share of the crystal] + 2 iPrOH → AlF(OiPr)₂ + 2 HF.", "r²SCAN+rVV10": 4.39, "HSE06-D3(BJ)": 4.03, "rev-vdW-DF2": 3.75, "RPBE": 2.94, "ωB97M-V": 4.17}, {"member": "SCH₃", "note": "[Al's share of the crystal] + 2 CH₃SH → AlF(SCH₃)₂ + 2 HF.", "r²SCAN+rVV10": 4.92, "HSE06-D3(BJ)": 4.43, "rev-vdW-DF2": 4.29, "RPBE": 3.25, "ωB97M-V": 4.77}, {"member": "acac", "note": "[Al's share of the crystal] + 2 Hacac → AlF(acac)₂ + 2 HF.", "r²SCAN+rVV10": 2.32, "HSE06-D3(BJ)": 2.04, "rev-vdW-DF2": 1.96, "RPBE": 1.3, "ωB97M-V": 2.07}, {"member": "acnac", "note": "[Al's share of the crystal] + 2 Hacnac → AlF(acnac)₂ + 2 HF.", "r²SCAN+rVV10": 2.53, "HSE06-D3(BJ)": 2.23, "rev-vdW-DF2": 2.14, "RPBE": 1.51, "ωB97M-V": 2.36}, {"member": "dmae", "note": "[Al's share of the crystal] + 2 Hdmae → AlF(dmae)₂ + 2 HF.", "r²SCAN+rVV10": 2.35, "HSE06-D3(BJ)": 2.14, "rev-vdW-DF2": 1.96, "RPBE": 1.66, "ωB97M-V": 2.16}, {"member": "hfac", "note": "[Al's share of the crystal] + 2 Hhfac → AlF(hfac)₂ + 2 HF.", "r²SCAN+rVV10": 2.36, "HSE06-D3(BJ)": 2.1, "rev-vdW-DF2": 2.0, "RPBE": 1.35, "ωB97M-V": 2.17}, {"member": "tfac", "note": "[Al's share of the crystal] + 2 Htfac → AlF(tfac)₂ + 2 HF.", "r²SCAN+rVV10": 2.37, "HSE06-D3(BJ)": 2.07, "rev-vdW-DF2": 2.01, "RPBE": 1.36, "ωB97M-V": 2.1}], "agreement": {"margin": 0.03, "all methods but RPBE": {"on_each_member's_sign": {"agree": 20, "disagree": 0}, "on_each_pair's_order": {"agree": 183, "disagree": 2, "too_close_to_tell": 5}}, "all methods": {"on_each_member's_sign": {"agree": 20, "disagree": 0}, "on_each_pair's_order": {"agree": 179, "disagree": 5, "too_close_to_tell": 6}}, "HSE06-D3(BJ) against r²SCAN+rVV10": {"on_each_member's_sign": {"agree": 20, "disagree": 0}, "on_each_pair's_order": {"agree": 183, "disagree": 0, "too_close_to_tell": 7}, "mean_difference": -0.392, "mean_absolute_difference_as_percent_of_the_mean_size": 9.4, "mean_absolute_difference_in_changes_between_members_as_percent_of_their_mean_size": 7.6}, "rev-vdW-DF2 against r²SCAN+rVV10": {"on_each_member's_sign": {"agree": 20, "disagree": 0}, "on_each_pair's_order": {"agree": 184, "disagree": 0, "too_close_to_tell": 6}, "mean_difference": -0.552, "mean_absolute_difference_as_percent_of_the_mean_size": 13.3, "mean_absolute_difference_in_changes_between_members_as_percent_of_their_mean_size": 9.3}, "ωB97M-V against r²SCAN+rVV10": {"on_each_member's_sign": {"agree": 20, "disagree": 0}, "on_each_pair's_order": {"agree": 183, "disagree": 0, "too_close_to_tell": 7}, "mean_difference": -0.214, "mean_absolute_difference_as_percent_of_the_mean_size": 5.2, "mean_absolute_difference_in_changes_between_members_as_percent_of_their_mean_size": 3.9}, "RPBE against r²SCAN+rVV10": {"on_each_member's_sign": {"agree": 20, "disagree": 0}, "on_each_pair's_order": {"agree": 180, "disagree": 3, "too_close_to_tell": 7}, "mean_difference": -1.42, "mean_absolute_difference_as_percent_of_the_mean_size": 34.4, "mean_absolute_difference_in_changes_between_members_as_percent_of_their_mean_size": 21.9}}}]}